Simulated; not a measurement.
{"formula": "AgFe(SO4)2", "space_group": "C2/m", "property": "phonon spectrum", "method": {"name": "harmonic phonons by finite displacements in r²SCAN+U", "program": "Our DFT code for the forces and phonopy 4.13 for the interpolation, with our own scripts for the force constants and sums", "known_error": "In our tests of r²SCAN, 11 of 136 crystals with a measured structure had an imaginary mode, and in 7 crystals whose lowest mode was at 20i to 73i cm⁻¹, VASP's lay within 9 cm⁻¹ of it."}, "notes": ["Its magnetic state has less symmetry than its space group, as has any distortion that comes with it, which can split modes, and where it makes two kinds of one named point, the softer is listed.", "The LO–TO splitting is from Born charges and ε∞ found by perturbation theory in our DFT code with PBEsol+U, on the crystal as relaxed in PBEsol+U, with a U of 3.5 eV on Fe, so the longitudinal modes and the highest frequency are less sure than the rest.", "The zone's boundary is listed only where a wave doubles the cell.", "A negative frequency is an imaginary one.", "Wavevectors q are in the reciprocal axes of the conventional cell.", "The remaining notes are on the crystal's structure and ground state.", "In our tests on oxides, the gap in r²SCAN with a U missed measured ones by 0.5 eV on average, and was about as often too wide as too narrow.", "r²SCAN+U can choose the wrong magnetic order, or give one to a crystal that really has none."], "caution": "Some of these results are doubtful; see the notes after them.", "values": {"has_imaginary_modes": true, "most_imaginary_frequency_cm-1": -14, "most_imaginary_at": "q = (2/3, 0, −1/3)", "highest_frequency_cm-1": 1265, "optical_frequencies_at_gamma_cm-1": [40, 73, 81, 100, 102, 136, 171, 175, 189, 192, 230, 242, 243, 311, 355, 431, 435, 460, 466, 570, 581, 584, 591, 654, 656, 977, 986, 991, 1001, 1048, 1054, 1204, 1261], "frequencies_at_zone_boundary_cm-1": {"q = (0, 0, 1/2)": [14, 31, 51, 58, 62, 76, 99, 116, 143, 156, 178, 183, 192, 227, 247, 254, 311, 387, 431, 435, 458, 467, 572, 581, 584, 591, 654, 671, 979, 985, 993, 1001, 1054, 1059, 1262, 1264], "q = (1, 0, 1/2)": [20, 63, 70, 82, 84, 94, 125, 132, 142, 175, 188, 207, 227, 230, 248, 249, 259, 334, 431, 445, 445, 485, 571, 579, 588, 592, 650, 670, 987, 992, 1002, 1003, 1072, 1155, 1214, 1246], "q = (1, 0, 0)": [22, 34, 34, 82, 88, 121, 135, 145, 151, 155, 187, 204, 211, 236, 252, 255, 257, 338, 435, 441, 442, 487, 573, 577, 586, 593, 655, 666, 985, 994, 1001, 1005, 1069, 1160, 1221, 1242], "q = (1/2, 1/2, 0)": [41, 48, 64, 92, 113, 113, 128, 137, 166, 168, 203, 213, 224, 235, 239, 264, 264, 351, 425, 427, 463, 482, 566, 584, 592, 598, 646, 663, 984, 986, 1011, 1026, 1049, 1171, 1224, 1227], "q = (1/2, 1/2, 1/2)": [47, 59, 59, 85, 96, 128, 130, 148, 165, 170, 194, 212, 221, 236, 239, 263, 268, 344, 425, 428, 467, 479, 565, 585, 588, 600, 651, 660, 984, 986, 1019, 1023, 1047, 1150, 1230, 1230]}, "dispersion_cm-1": {"(ζ, 0, 0)": {"ζ = 0": [0, 0, 0, 40, 73, 82, 100, 102, 136, 171, 175, 189, 193, 230, 243, 302, 311, 368, 431, 442, 460, 466, 580, 581, 584, 591, 654, 656, 977, 986, 1001, 1005, 1054, 1144, 1220, 1261], "ζ = 1/3*": [-23, 29, 43, 55, 63, 86, 101, 111, 141, 177, 180, 192, 195, 227, 248, 282, 310, 354, 433, 443, 452, 474, 576, 579, 584, 596, 647, 668, 978, 989, 1003, 1006, 1053, 1151, 1220, 1256], "ζ = 1/2*": [-18, 39, 43, 58, 76, 93, 103, 118, 147, 175, 187, 197, 202, 225, 250, 265, 299, 347, 434, 444, 448, 480, 574, 576, 585, 597, 648, 671, 980, 991, 1004, 1006, 1055, 1156, 1221, 1251], "ζ = 1": [22, 34, 34, 82, 88, 121, 135, 145, 151, 155, 187, 204, 211, 236, 252, 255, 257, 338, 435, 441, 442, 487, 573, 577, 586, 593, 655, 666, 985, 994, 1001, 1005, 1069, 1160, 1221, 1242]}, "(0, ζ, 0)": {"ζ = 0": [0, 0, 0, 46, 73, 81, 102, 102, 136, 171, 175, 192, 201, 230, 242, 311, 324, 355, 431, 435, 466, 468, 570, 581, 584, 593, 654, 656, 977, 991, 1001, 1048, 1054, 1135, 1204, 1261], "ζ = 1/2*": [43, 46, 77, 86, 94, 129, 155, 160, 161, 175, 179, 203, 212, 224, 258, 262, 295, 325, 426, 428, 461, 482, 563, 580, 592, 598, 650, 660, 980, 993, 1012, 1045, 1050, 1155, 1220, 1231], "ζ = 1": [22, 34, 34, 82, 88, 121, 135, 145, 151, 155, 187, 204, 211, 236, 252, 255, 257, 338, 435, 441, 442, 487, 573, 577, 586, 593, 655, 666, 985, 994, 1001, 1005, 1069, 1160, 1221, 1242]}, "(0, 0, ζ)": {"ζ = 0": [0, 0, 0, 40, 73, 82, 100, 116, 136, 171, 175, 189, 192, 230, 243, 246, 311, 381, 431, 435, 460, 466, 571, 581, 584, 591, 654, 667, 977, 986, 994, 1001, 1054, 1056, 1251, 1261], "ζ = 1/4*": [19, 27, 28, 47, 71, 73, 108, 111, 140, 165, 174, 189, 192, 228, 247, 249, 311, 384, 431, 435, 459, 466, 572, 581, 584, 591, 654, 669, 978, 986, 993, 1001, 1054, 1058, 1256, 1263], "ζ = 1/2": [14, 31, 51, 58, 62, 76, 99, 116, 143, 156, 178, 183, 192, 227, 247, 254, 311, 387, 431, 435, 458, 467, 572, 581, 584, 591, 654, 671, 979, 985, 993, 1001, 1054, 1059, 1262, 1264]}}, "density_of_states": {"bin_width_cm-1": 100, "percent_of_modes": [14, 18, 14, 3, 11, 11, 6, 0, 0, 6, 8, 3, 6], "percent_imaginary": 0.2}, "mean_frequency_cm-1": null, "zero_point_energy_meV_per_atom": null, "vibrational_entropy_J_per_K_mol_atoms": null, "isochoric_heat_capacity_J_per_K_mol_atoms": null}, "structure": {"cell": {"a": 8.086, "b": 5.21, "c": 7.273, "beta": 90.46}, "sites": [["Ag", "2a", 0, 0, 0], ["Fe", "2c", 0, 0, 0.5], ["S", "4i", 0.3564, 0, 0.7182], ["O", "4i", 0.2369, 0, 0.563], ["O", "4i", 0.2809, 0, 0.8975], ["O", "8j", 0.0358, 0.2681, 0.302]], "relaxed_in": "r²SCAN+U (U = 2.5 eV on Fe)", "starting_structure": "a calculated one from the Materials Project"}, "ground_state": {"method": "r²SCAN+U", "program": "our DFT code", "energy_above_hull_meV_per_atom": 1, "magnetic_order": "antiferromagnetic"}, "notes_on_the_results": {"notes": ["The force constants are from frozen waves at 8 distinct wavevectors, on a superlattice that is at least 9 Å across. One more wave was calculated, where the interpolation was imaginary. One further wave was calculated apart, and the interpolation doesn't use it.", "There are imaginary modes at 1 of the 10 wavevectors that were calculated. The lowest calculated mode is 14i cm⁻¹ at q = (2/3, 0, −1/3). It has 49% of its kinetic energy on Ag and 47% on O. O moves furthest. So the crystal would probably distort at 0 K, unless zero-point motion prevents it. Heat can make such a structure stable, which harmonic phonons can't show. The interpolation between the waves goes down to 33i cm⁻¹, which may be its own error.", "At q = (2/5, 0, 1/5) it gave 32i, and a frozen wave 31.", "The optical frequencies at Γ are without the shift of the longitudinal modes, which takes none above the highest.", "The sums over the modes don't count as values, since they need every mode to be real. With every imaginary mode, which is 0.2% of all, taken as a real one of the same size, the sums over the zone give a mean frequency of 475 cm⁻¹, a zero-point energy of 88.3 meV per atom, and at 298 K an entropy of 20.1 and a heat capacity of 16.6 J/(K·mol of atoms). The lowest gap in the spectrum runs from 388 to 425 cm⁻¹.", "The forces are those of its calculated antiferromagnetic order at 0 K.", "The dispersion's lines are in the reciprocal axes of the conventional cell, and run from Γ up to the wave that doubles the primitive cell. A point with * is interpolated, which is least sure for the lowest branches, and can make a real mode imaginary. At ζ = 0 the longitudinal modes have their shift for that direction. On a superlattice under 10 Å across, a low mode with * can be off by half or more, as one was in our test of HfVGe. A mode with * that lies below the lowest calculated one may be the interpolation's own error. The moments make some equivalent directions unlike. Each line is only one of those, and its indices don't say which. Here the interpolation may well make the lowest modes too soft."]}, "run_times": {"this_property": ["Our DFT code, r²SCAN+U single point, 234 runs (spin-polarised): from 17 s (24 atoms, 96 k-points) to 2.3 min (120 atoms, 18 k-points) on 16 vCPUs, summing to 3.1 h.", "Our DFT code, PBEsol+U single point (24 atoms, 32 k-points, spin-polarised): 19 s on 4 vCPUs (AMD EPYC).", "Our DFT code, PBEsol+U single point (24 atoms, 128 k-points, spin-polarised): 20 s on 16 vCPUs (AMD EPYC).", "Our DFT code, PBEsol+U relaxation, 2 runs (24 atoms, spin-polarised): 18 s (64 k-points, 2 steps) and 21 s (32 k-points, 8 steps) on 16 vCPUs (AMD EPYC).", "Our DFT code, PBEsol+U single point with band energies, 2 runs (24 atoms, 128 k-points, spin-polarised): 26 s (bands at 47 k-points) and 42 s (bands at 214 k-points) on 16 vCPUs (AMD EPYC).", "Our DFT code, PBEsol+U DFPT permittivity and Born charges with their ground state (24 atoms, 84 k-points, further k-points of its own for the field's response, spin-polarised): 1.9 min on 16 vCPUs (AMD EPYC).", "phonopy, phonon spectrum and thermal properties from given force constants (12 atoms): 17 s on 4 vCPUs (Intel Xeon).", "phonopy, phonon density of states from given force constants (12 atoms): 10 s on 4 vCPUs (Intel Xeon).", "phonopy, phonon dispersion from given force constants (12 atoms): 2 s on 4 vCPUs (Intel Xeon).", "Together these used 50 vCPU-hours."]}}